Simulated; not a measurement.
{"formula": "Pd3AuSb", "space_group": "C2/c", "property": "orbital make-up of the electronic states", "method": {"name": "r²SCAN, with Löwdin's projections of the states", "program": "our DFT code", "known_error": "In our tests on 61 crystals, our DFT code and VASP agreed within 0.05 eV on a centre and 1 point on a share nine times in ten, but another choice of orbitals often changes a share by 10 to 60% of itself, and typically moves a centre by 0.1 eV, or by 0.3 for an early metal's d and 0.7 for a metal's p."}, "notes": ["Our DFT code projects the states on free atoms' orbitals, made orthogonal by Löwdin's method, and our own script averages over energy, so counts and shares are approximate.", "A shell's centre is the mean energy of the middle 80% of its filled states, over all its element's atoms, and its marks are the means around their 10% and 90% points. Its count includes its share of the bonds, so a formally empty shell has one too.", "Energies are from the Fermi level, and states are counted down to −12 eV, or −17 for Sb 5s and Sb 5p. A shell may have gaps between its marks, so its centre is a mean and needn't be a level. Weight in a distant band can pull a mark far out, and the centre too.", "Densities of states are of both spins, and are converged to about 5%, except beside narrow peaks and in dips. Those at the Fermi level are averaged over about 0.1 eV, so beside a steep edge they take in its tail.", "The rest of the states lies in shells that aren't named, such as most elements' outer s, or in no orbital, as between the atoms. Most metals' empty p shells aren't projected on, so their neighbours' counts and shares take in part of that weight.", "These states are calculated without spin–orbit coupling, which would split Au 5d and Sb 5p."], "structure": {"cell": {"a": 4.758, "b": 14.869, "c": 4.762, "beta": 96.9}, "sites": [["Pd", "4e", 0, 0.0523, 0.25], ["Pd", "4e", 0, 0.2493, 0.25], ["Pd", "4e", 0, 0.4463, 0.25], ["Au", "4e", 0, 0.8531, 0.25], ["Sb", "4e", 0, 0.6399, 0.25]], "relaxed_in": "r²SCAN", "starting_structure": "a calculated one from the Alexandria database"}, "values": {"filled_shells": {"Pd 4d": {"electrons_per_atom": 9.4, "centre_eV": -2.79, "lower_mark_eV": -5.1, "upper_mark_eV": -1.1}, "Au 5d": {"electrons_per_atom": 9.7, "centre_eV": -4.35, "lower_mark_eV": -5.7, "upper_mark_eV": -1.9}, "Sb 5s": {"electrons_per_atom": 1.6, "centre_eV": -10.02, "lower_mark_eV": -11.2, "upper_mark_eV": -2.3}, "Sb 5p": {"electrons_per_atom": 3.2, "centre_eV": -4.45, "lower_mark_eV": -6.6, "upper_mark_eV": -0.8}}, "states_at_the_fermi_level_per_eV_per_atom": 0.46, "mean_states_per_eV_per_atom_in_ranges_from_the_fermi_level": {"−1.5 to 0 eV": 0.88, "−0.3 to 0 eV": 0.47, "0 to 0.3 eV": 0.39, "0 to 1.5 eV": 0.33}, "shares_at_the_fermi_level_percent": {"Pd 4d": 47, "Sb 5p": 20, "Sb 5s": 8, "Au 5d": 6, "the rest": 19}, "states_at_the_fermi_level_per_eV_per_atom_of_its_element": {"Pd 4d": 0.36, "Au 5d": 0.14, "Sb 5s": 0.19, "Sb 5p": 0.46}}, "ground_state": {"method": "r²SCAN", "program": "our DFT code", "energy_above_hull_meV_per_atom": 76, "magnetic_order": "none"}, "notes_on_the_results": {"notes": ["Within 1.5 eV of the Fermi level the density of states, per eV and atom and averaged over about 0.1 eV, is highest (1.65) at the lower end of that range. Within 1.5 eV of the Fermi level it is lowest (0.28) at the upper end of that range."]}, "run_times": {"this_property": ["Our DFT code, r²SCAN single point with density of states (10 atoms, 8×8×8 k-mesh, 3,150-point k-mesh for the density of states): 1.9 min on 16 vCPUs (Intel Xeon)."]}}